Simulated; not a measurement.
{"formula": "MoSeS3Cl", "space_group": "P-1", "property": "relaxed structure and formation energy", "method": {"name": "r²SCAN+rVV10", "program": "dft", "known_error": "On crystals of molecules or chains in our tests, it missed measured formation enthalpies by 0.07 eV per atom and volumes by 3% on average. Its competing phases and elements may have used any of our builds. Put on one zero, their energies agreed within 0.13 meV per atom in nine of ten, but about one magnetic run in fifty ended in another state."}, "notes": ["The hull is built from a list of measured and predicted phases of these elements, in the same method. Most of those were relaxed by a learned potential and then loosely by DFT, which in a few left the potential's cell as it was.", "In our tests the cohesive energies of 22 transition metals missed by 0.4 eV per atom on average, and a compound carries its elements' errors in proportion.", "A label such as S1 counts that element's sites, in the structure's order.", "Our list of phases has no other structure of this formula, so none was compared.", "The gap in r²SCAN+rVV10 is typically 20 to 30% too narrow, by our tests."], "values": {"formation_energy_eV_per_atom": -0.576, "energy_above_hull_meV_per_atom": 53, "cohesive_energy_eV_per_atom": 3.78, "band_gap_eV": 1.64, "gap_is_direct": false, "least_direct_gap_eV": 1.85, "density_g_per_cm3": 3.8, "volume_Å3_per_atom": 22.32, "magnetic_order": "none", "dimensions_of_bonding": 1, "is_polar": false, "nearest_neighbours_Å": {"S–S": 2.02, "Mo–S": 2.4, "Se–S": 2.41, "Se–Cl": 2.46}, "neighbours": {"Mo": "6 S at 2.40 to 2.53 Å, 2 Se at 2.54 Å and 1 Mo at 2.76 Å", "Se": "1 S at 2.41 Å, 1 Cl at 2.46 Å and 2 Mo at 2.54 Å", "S1": "2 Mo at 2.40 Å and 1 Se at 2.41 Å", "S2": "1 S at 2.02 Å and 2 Mo at 2.53 Å", "S3": "1 S at 2.02 Å and 2 Mo at 2.48 and 2.49 Å", "Cl": "1 Se at 2.46 Å"}, "lowest_mixture_of_other_formulas": [{"formula": "Mo3S7Cl4", "space_group": "P2_1/c", "share_of_atoms": 0.583, "formation_energy_eV_per_atom": -0.866, "structure_is_from": "the Materials Project"}, {"formula": "Se", "share_of_atoms": 0.167}, {"formula": "MoS2", "space_group": "P6_3/mmc", "share_of_atoms": 0.125, "formation_energy_eV_per_atom": -0.991, "structure_is_from": "the Materials Project"}, {"formula": "S", "share_of_atoms": 0.125}], "energy_above_that_mixture_meV_per_atom": 53}, "structure": {"cell": {"a": 6.158, "b": 7.326, "c": 7.001, "alpha": 112.76, "beta": 100.2, "gamma": 104.76}, "sites": [["Mo", "2i", 0.2237, 0.4991, 0.0001], ["Se", "2i", 0.1327, 0.7115, 0.3394], ["S", "2i", 0.0205, 0.6696, 0.8394], ["S", "2i", 0.4002, 0.2118, 0.9314], ["S", "2i", 0.4654, 0.547, 0.7624], ["Cl", "2i", 0.256, 0.0779, 0.3896]], "relaxed_in": "r²SCAN+rVV10", "before_relaxation": {"source": "a calculated one from the Open Quantum Materials Database", "space_group": "P-1", "cell": {"a": 6.187, "b": 7.732, "c": 7.894, "alpha": 118.32, "beta": 98.22, "gamma": 104.71}, "sites": [["Mo", "2i", 0.2251, 0.4995, 0], ["Se", "2i", 0.134, 0.7389, 0.3178], ["S", "2i", 0.0174, 0.6413, 0.8468], ["S", "2i", 0.4003, 0.2197, 0.9374], ["S", "2i", 0.4651, 0.5199, 0.776], ["Cl", "2i", 0.2602, 0.098, 0.3784]]}}, "notes_on_the_results": {"notes": ["DFT reaches this structure both by itself and after a learned potential has taken the relaxation's first steps. No distortion of lower symmetry was looked for, except any that an order of spins or orbitals brings, so the crystal may be unstable against one.", "Through its 6 S, Mo shares a face with 1 Mo, and an edge with 1 Mo. That count leaves out Se and Cl.", "The strongest bonds, judged by their lengths, form chains, and the shortest contact between those is S–Cl at 3.15 Å.", "The formation energy is relative to bcc Mo, trigonal Se, orthorhombic S₈ and Cl₂ molecules.", "No moments survive from a start with parallel spins.", "The band gap is indirect, from the zone-boundary point k = (0, 0.5, −0.5) to a point near k = (0.43, −0.11, 0.32). The least direct gap lies at a point near k = (0.55, 0.18, −0.41). Here k is in the reciprocal axes of the conventional cell."]}, "run_times": {"relaxation_and_ground_state": ["The learned potential PET-MAD, first guess at the structure, which DFT may not use (12 atoms): 11 s on 4 vCPUs (AMD EPYC).", "r²SCAN+rVV10 single point, 2 runs (12 atoms, 36 k-points, spin-polarised): 8 to 13 s each on 16 vCPUs (Intel Xeon).", "r²SCAN+rVV10 relaxation, 4 runs (12 atoms): from 10 s (36 k-points, 7 steps) to 18 s (150 k-points, 2 steps) on 16 vCPUs (Intel Xeon), summing to 57 s.", "r²SCAN+rVV10 single point with band energies, 3 runs (12 atoms, 36 k-points): from 8 s (bands at 45 k-points) to 10 s (bands at 156 k-points) on 16 vCPUs (Intel Xeon), summing to 27 s.", "Together these used 29 vCPU-minutes."]}}